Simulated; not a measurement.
{"formula": "La6Sn2Si", "space_group": "Amm2", "property": "magnetic moments under pressure", "method": {"name": "r²SCAN, from cells of slightly less and more volume with the shape and atoms relaxed, at 0 K", "program": "dft", "known_error": "In our tests of r²SCAN on three strongly magnetic metals, the net moment's fall with pressure was within 12% of the measured one in two of them, but three times too small in YFe₂, and in 29 crystals whose d ln m/d ln V was 1 or more, another meta-GGA found no magnetic order in half, and typically differed by a factor of two in the rest."}, "notes": ["The values leave out spin–orbit coupling."], "caution": "Some of these results are doubtful; see the notes after them.", "values": {"log_moment_slope_with_log_volume": 3.04, "hydrostatic_bulk_modulus_GPa": 48.7}, "structure": {"cell": {"a": 4.535, "b": 14.713, "c": 8.687}, "sites": [["La", "2a", 0, 0, 0], ["La", "2b", 0.5, 0, 0.2673], ["La", "4d", 0, 0.1052, 0.5867], ["La", "4e", 0.5, 0.2007, 0.9264], ["Sn", "4d", 0, 0.1816, 0.2185], ["Si", "2b", 0.5, 0, 0.7614]], "relaxed_in": "r²SCAN", "starting_structure": "a calculated one from the Alexandria database"}, "ground_state": {"method": "r²SCAN", "program": "dft", "energy_above_hull_meV_per_atom": 40, "magnetic_order": "ferromagnetic", "kind_of_order_is_decided_in_this_method": false}, "notes_on_the_results": {"notes": ["With 2% less and more volume (steps of 0.02 in ln V), and the shape and atoms relaxed, in the same magnetic order, the pressure changes by +1.01 and −0.93 GPa, which is a bulk modulus of 48.7 GPa. Each 1% of volume changes a by 0.40%, b by 0.31% and c by 0.29%.", "The integral of the spin density's size, which is 0.15 μB per atom, changes by −5.92% when squeezed and by +6.22% when stretched, so d ln m/d ln V is 3.04. The net moment changes by −0.047 and +0.046 μB per formula unit.", "Its elastic constants didn't settle whether the structure is mechanically stable, and these results are for it with its symmetry kept.", "The remaining notes are on the crystal's structure and ground state.", "Started from a learned potential's guess instead, DFT relaxes the crystal into another form, with space group P-62m and 33.39 Å³ per atom, which is 40 meV per atom lower.", "The crystal lies 40 meV per atom above another structure of this formula, one from Alexandria in space group P-62m.", "The magnetic order is undecided, since a rougher run with opposed spins, which are slight within the atomic spheres, ended near or below parallel spins and wasn't followed up. DFT often gives a metal weak moments that the real one lacks, so this one's may not be real."]}, "run_times": {"this_property": ["r²SCAN relaxation in a fixed cell, 8 runs (9 atoms, 324 k-points, spin-polarised): from 1.9 min (3 steps) to 3.1 min (5 steps) on 16 vCPUs (AMD EPYC), summing to 19 min."]}}